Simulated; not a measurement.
{"formula": "Sr2LaCu3O7", "space_group": "Pmmm", "property": "orbital make-up of the electronic states", "method": {"name": "r²SCAN, with Löwdin's projections of the states", "program": "our DFT code", "known_error": "In our tests on 61 crystals, our DFT code and VASP agreed within 0.05 eV on a centre and 1 point on a share nine times in ten, but another choice of orbitals often changes a share by 10 to 60% of itself, and typically moves a centre by 0.1 eV, or by 0.3 for an early metal's d and 0.7 for a metal's p."}, "notes": ["Our DFT code projects the states on free atoms' orbitals, made orthogonal by Löwdin's method, and our own script averages over energy, so counts and shares are approximate.", "A shell's centre is the mean energy of the middle 80% of its filled states, over all its element's atoms, and its marks are the means around their 10% and 90% points. Its count includes its share of the bonds, so a formally empty shell has one too.", "What a shell has below the lowest energy that is counted, as in the 2s bands of N, O and F, is left out, so its count can be short.", "Energies are from the Fermi level, and states are counted down to −12 eV. A shell may have gaps between its marks, so its centre is a mean and needn't be a level. Weight in a distant band can pull a mark far out, and the centre too.", "Densities of states are of both spins, and are converged to about 5%, except beside narrow peaks and in dips. Those at the Fermi level are averaged over about 0.1 eV, so beside a steep edge they take in its tail.", "The rest of the states lies in shells that aren't named, such as most elements' outer s, or in no orbital, as between the atoms. Most metals' empty p shells aren't projected on, so their neighbours' counts and shares take in part of that weight.", "The empty d shell of Sr is projected on for the shares, and not for the counts.", "The d shells of Sr and La are wide enough to take in part of the neighbours' states, so their weight in the filled states and at the Fermi level can be too high.", "The f shell of La is empty in the free atom, so its count is mixed in from other states, and its weight in the filled states and at the Fermi level depends much on the projection.", "The remaining notes are on the crystal's structure and ground state.", "Without a U, r²SCAN can turn an insulating oxide or halide with moments into a metal.", "r²SCAN can give a metal moments that are too large, or that the real one lacks, and can choose the wrong order."], "values": {"filled_shells": {"La 5d": {"electrons_per_atom": 1.2, "centre_eV": -3.54, "lower_mark_eV": -5.7, "upper_mark_eV": -1.5}, "La 4f": {"electrons_per_atom": 0.3, "centre_eV": -2.26, "lower_mark_eV": -4.9, "upper_mark_eV": -0.8}, "Cu 3d": {"electrons_per_atom": 9.2, "centre_eV": -2.87, "lower_mark_eV": -5.0, "upper_mark_eV": -0.9}, "O 2p": {"electrons_per_atom": 5.1, "centre_eV": -2.84, "lower_mark_eV": -5.4, "upper_mark_eV": -0.8}}, "states_at_the_fermi_level_per_eV_per_atom": 0.19, "mean_states_per_eV_per_atom_in_ranges_from_the_fermi_level": {"−1.5 to 0 eV": 0.89, "−0.3 to 0 eV": 0.28, "0 to 0.3 eV": 0.12, "0 to 1.5 eV": 0.13}, "shares_at_the_fermi_level_percent": {"O 2p": 49, "Cu 3d": 41, "Sr 4d": 1, "the rest": 8}, "states_at_the_fermi_level_per_eV_per_atom_of_its_element": {"Sr 4d": 0.012, "La 5d": 0.01, "La 4f": 0.012, "Cu 3d": 0.34, "O 2p": 0.17}}, "structure": {"cell": {"a": 3.762, "b": 3.882, "c": 11.552}, "sites": [["Sr", "2q", 0, 0, 0.3218], ["La", "1a", 0, 0, 0], ["Cu", "1h", 0.5, 0.5, 0.5], ["Cu", "2t", 0.5, 0.5, 0.1605], ["O", "1d", 0.5, 0, 0.5], ["O", "2r", 0, 0.5, 0.1371], ["O", "2s", 0.5, 0, 0.1418], ["O", "2t", 0.5, 0.5, 0.3417]], "relaxed_in": "r²SCAN", "starting_structure": "a calculated one, made by putting other elements into a structure from the Materials Project or the Crystallography Open Database and relaxing it with the learned potential PET-OMat"}, "ground_state": {"method": "r²SCAN", "program": "our DFT code", "energy_above_hull_meV_per_atom": 29, "magnetic_order": "antiferromagnetic"}, "notes_on_the_results": {"notes": ["Within 1.5 eV of the Fermi level the density of states, per eV and atom and averaged over about 0.1 eV, is highest (1.60) at −1.00 eV. It stays above half of that from −2.03 to −0.68 eV, which reaches beyond those 1.5 eV. Within 1.5 eV of the Fermi level it is lowest (0.080) at +0.30 eV."]}, "run_times": {"this_property": ["Our DFT code, r²SCAN single point with density of states, 2 runs (26 atoms, 7×7×7 k-mesh, 13×13×13 k-mesh for the density of states, spin-polarised): 10 to 11 min each on 16 vCPUs (AMD EPYC).", "Of these, the runs added for the analysis of the shells (methods run: r²SCAN) used 2.8 vCPU-hours.", "Of these, the runs added for the analysis of the Fermi level (methods run: r²SCAN) used 2.9 vCPU-hours.", "A calculation may also rest on runs that weren't added for it."]}}